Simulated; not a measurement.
{"formula": "Ti10Ge3Sb3", "space_group": "P-62m", "property": "Mössbauer parameters", "of": {"nucleus": "121Sb"}, "method": {"name": "r²SCAN", "program": "dft", "known_error": "In our tests its isomer shifts missed 16 measured ones by 0.5 mm/s on average, and its quadrupole couplings missed 83 measured ones of various elements, three of them Sb's, by 10% in the median."}, "notes": ["The parameters are for atoms at rest. Velocities are for the γ ray of 37.13 keV. The coupling is eQVzz, for the ground level's tabulated quadrupole moment Q of −543 mb (Stone, IAEA, INDC(NDS)-0833, 2021).", "The hyperfine field rests on the calculated magnetic order, leaves out its orbital and dipolar parts, and isn't given as a value. At Sb in Pd₂MnSb it was 15% too large (Phys. Rev. C 13, OSTI 7362589).", "The isomer shift is against InSb, from the density at the nucleus by a straight line that is fitted to the measured shifts of 16 sites. In our tests that line put InSb itself at +0.47 mm/s, and not at zero. How well it ranks similar crystals hasn't been tested.", "Spin–orbit coupling is left out, which can move the gradients at and beside Sb. In our tests it moved some heavy elements' by next to nothing, and Bi's in Bi₂Se₃ by over half.", "The gradients are those of the magnetic state, whose order, uneven filling of the orbitals or slight distortion can give a site a gradient or an asymmetry that the structure's symmetry forbids.", "Where the asymmetry is near 1, the signs and Vzz's axis say little."], "caution": "The crystal's structure or ground state is in some doubt; see the notes after the results.", "structure": {"cell": {"a": 7.784, "c": 5.31}, "sites": [["Ti", "3f", 0.2582, 0, 0], ["Ti", "3g", 0.7672, 0, 0.5], ["Ti", "4h", "1/3", "2/3", 0.2384], ["Ge", "3f", 0.6189, 0, 0], ["Sb", "3g", 0.3995, 0, 0.5]], "relaxed_in": "r²SCAN", "starting_structure": "a calculated one from the Alexandria database"}, "values": {"sites": {"Sb": {"isomer_shift_mm_per_s": 2.17, "quadrupole_coupling_mm_per_s": 5.2, "Vzz_1e21_V_per_m2": -11.9, "asymmetry": 0.84, "Vzz_axis": "at right angles to c", "contact_hyperfine_field_T": null}}}, "ground_state": {"method": "r²SCAN", "program": "dft", "energy_above_hull_meV_per_atom": 59, "magnetic_order": "ferromagnetic", "kind_of_order_is_decided_in_this_method": false}, "notes_on_the_results": {"notes": ["At Sb the calculation gives a contact hyperfine field of −6.2 T, counted as positive along the crystal's net spin moment.", "By Löwdin's projections, Sb's valence shell holds 1.49 s and 3.80 p electrons, of which the p orbital along the axis of Vzz holds 1.32 electrons, and the two across it 1.24 each on average. These counts move charge from anions to cations, so they compare only between sites with like neighbours, and to about 0.03 electron. In our tests an imbalance of under 0.2 electron followed the gradient poorly. In a few test crystals an s electron was worth about −19 mm/s of shift, and a p electron +1.", "The remaining notes are on the crystal's structure and ground state.", "The magnetic order is undecided, since the lowest states are too close to rank with confidence. DFT often gives a metal weak moments that the real one lacks, so this one's may not be real."]}, "run_times": {"this_property": ["r²SCAN single point with electric field gradients, 2 runs (16 atoms, spin-polarised): 72 s (490 k-points) and 1.7 min (768 k-points) on 16 vCPUs (AMD EPYC).", "r²SCAN single point (16 atoms, 490 k-points, spin-polarised): 61 s on 16 vCPUs (AMD EPYC).", "Together these used 63 vCPU-minutes."]}}